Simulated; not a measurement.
{"formula": "Rb3TaTe4", "space_group": "I-43m", "property": "spin–orbit splittings at the band edges", "method": {"name": "r²SCAN with spin–orbit coupling", "program": "dft", "known_error": "In our tests on 11 semiconductors with no atom heavier than tellurium, r²SCAN's split-off energies were typically 5% under the measured ones (in Carrier and Wei, arXiv:cond-mat/0403409), while its gaps are usually too narrow, and its spin splittings have had only one test against measurement (Sakano et al., arXiv:1205.3005)."}, "notes": ["The bands, and so the gap, were made self-consistent with spin–orbit coupling, with no atom moved.", "The remaining notes are on the crystal's structure and ground state.", "The gap in r²SCAN+rVV10 is typically 20 to 30% too narrow, by our tests.", "With spin–orbit coupling a gap in r²SCAN+rVV10 is usually too narrow, so it needn't be nearer the real one than the gap without."], "caution": "The crystal's structure or ground state is in some doubt; see the notes after the results.", "structure": {"cell": {"a": 8.732}, "sites": [["Rb", "6b", 0, 0.5, 0.5], ["Ta", "2a", 0, 0, 0], ["Te", "8c", 0.1736, 0.1736, 0.1736]], "relaxed_in": "r²SCAN+rVV10", "starting_structure": "a calculated one, made by putting other elements into a structure from the Materials Project or the Crystallography Open Database and relaxing it with the learned potential PET-OMat"}, "values": {"r²SCAN_gap_without_the_coupling_eV": 1.61, "r²SCAN_gap_with_the_coupling_eV": 1.46, "valence_top_at": "H", "conduction_bottom_at": "H", "valence_split_off_energy_eV": 0.42, "valence_spin_splitting_meV": 0, "conduction_spin_splitting_meV": 0}, "ground_state": {"method": "r²SCAN+rVV10", "program": "dft", "energy_above_hull_meV_per_atom": 42, "magnetic_order": "none"}, "notes_on_the_results": {"notes": ["Without the coupling, the valence edge at H is a threefold level. With it, the edge there is fourfold, counting spins, and a twofold level lies 420 meV lower, which is the split-off energy.", "Without the coupling, the conduction edge isn't a threefold level that lies clear of the other bands, so it gets no split-off energy.", "Spins at the valence edge: the band's two branches lie within 1 meV of each other. At H the level is fourfold, or nearly, so no one linear coefficient describes it.", "Spins at the conduction edge: the band's two branches lie within 1 meV of each other. At H the level is fourfold, or nearly, so no one linear coefficient describes it. In the directions that were tried, a step of 0.004 Å⁻¹ parts the two levels nearest the gap as an α of up to 0.06 eV Å would, which doesn't count.", "The remaining notes are on the crystal's structure and ground state.", "The crystal lies 42 meV per atom above another structure of this formula, one built by analogy with a form of Rb₃TaO₄, in space group Pnma."]}, "run_times": {"this_property": ["r²SCAN single point, 2 runs (8 atoms): 10 s (3×3×3 k-mesh) and 17 s (5×5×5 k-mesh) on 4 vCPUs (Intel Xeon).", "r²SCAN single point with band energies, 2 runs (8 atoms, 3×3×3 k-mesh): 8 s (bands at 2 k-points) and 21 s (bands at 20 k-points) on 4 vCPUs (Intel Xeon).", "r²SCAN+SOC single point with band energies (8 atoms, 3×3×3 k-mesh, with a search for the band edges over many further k-points): 28 s on 16 vCPUs (Intel Xeon).", "Together these used 11 vCPU-minutes."]}}